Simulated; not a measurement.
{"formula": "C14H12Cl2O2", "space_group": "P-1", "property": "spin–orbit splittings at the band edges", "method": {"name": "r²SCAN with spin–orbit coupling", "program": "dft", "known_error": "In our tests on 11 semiconductors with no atom heavier than tellurium, r²SCAN's split-off energies were typically 5% under the measured ones (in Carrier and Wei, arXiv:cond-mat/0403409), while its gaps are usually too narrow, and its spin splittings have had only one test against measurement (Sakano et al., arXiv:1205.3005)."}, "notes": ["The bands, and so the gap, were made self-consistent with spin–orbit coupling, with no atom moved.", "The crystal has an inversion, which with time reversal keeps every level twofold, so no band's spins are split.", "Coordinates of k are in the reciprocal axes of the conventional cell.", "The remaining notes are on the crystal's structure and ground state.", "In a crystal of molecules, the gap in r²SCAN+rVV10 was typically 35 to 45% narrower than by G₀W₀ in our tests."], "values": {"r²SCAN_gap_without_the_coupling_eV": 2.06, "r²SCAN_gap_with_the_coupling_eV": 2.06, "valence_top_at": "zone-boundary point k = (0.5, 0.5, 0.5)", "conduction_bottom_at": "zone-boundary point k = (0, 0, 0.5)", "valence_spin_splitting_meV": 0, "valence_spin_splitting_coefficient_α_eV_Å": 0, "conduction_spin_splitting_meV": 0, "conduction_spin_splitting_coefficient_α_eV_Å": 0}, "structure": {"cell": {"a": 4.277, "b": 9.912, "c": 14.514, "alpha": 88.74, "beta": 87.68, "gamma": 78.28}, "sites": [["C", "2i", 0.0194, 0.2865, 0.439], ["C", "2i", 0.0152, 1.0041, 0.8547], ["C", "2i", 0.0624, 0.1903, 0.2769], ["C", "2i", 0.1146, 0.291, 0.3411], ["C", "2i", 0.092, 0.9186, 0.6977], ["C", "2i", 0.137, 0.0999, 0.1197], ["C", "2i", 0.129, 0.0135, 0.7624], ["C", "2i", 0.1798, 0.1996, 0.1839], ["C", "2i", 0.2732, 0.3939, 0.3092], ["C", "2i", 0.3397, 0.3053, 0.1574], ["C", "2i", 0.3464, 0.6518, 0.1612], ["C", "2i", 0.389, 0.404, 0.2178], ["C", "2i", 0.3657, 0.1433, 0.6498], ["C", "2i", 0.4395, 0.4849, 0.8145], ["H", "2i", 0.0474, 0.0818, 0.9028], ["H", "2i", 0.1383, 0.3483, 0.4832], ["H", "2i", 0.1815, 0.9251, 0.6277], ["H", "2i", 0.2306, 0.1078, 0.0497], ["H", "2i", 0.1602, 0.6871, 0.2136], ["H", "2i", 0.1577, 0.1606, 0.6065], ["H", "2i", 0.2852, 0.4634, 0.7607], ["H", "2i", 0.2846, 0.5208, 0.8741], ["H", "2i", 0.43, 0.3095, 0.0865], ["H", "2i", 0.4701, 0.2346, 0.6495], ["H", "2i", 0.4549, 0.9437, 0.3757], ["H", "2i", 0.4859, 0.731, 0.1479], ["O", "2i", 0.17, 0.7786, 0.526], ["O", "2i", 0.2723, 0.1211, 0.7438], ["Cl", "2i", 0.1392, 0.64, 0.0561], ["Cl", "2i", 0.3226, 0.5233, 0.3837]], "relaxed_in": "r²SCAN+rVV10", "starting_structure": "a measured one from the Crystallography Open Database"}, "ground_state": {"method": "r²SCAN+rVV10", "program": "dft", "energy_above_hull_meV_per_atom": 218, "magnetic_order": "none"}, "notes_on_the_results": {"notes": ["Without the coupling, neither edge is a threefold level that lies clear of the other bands, so no split-off energy is given.", "The remaining notes are on the crystal's structure and ground state.", "Its volume ends 7% smaller than in the measured structure from which it began. The calculation leaves out thermal and zero-point expansion."]}, "run_times": {"this_property": ["r²SCAN single point, 2 runs (60 atoms): 8 s (20 k-points) and 19 s (72 k-points) on 16 vCPUs (AMD EPYC).", "r²SCAN single point with band energies, 2 runs (60 atoms, 20 k-points): 19 s (bands at 71 k-points) and 62 s (bands at 59 k-points) on 16 vCPUs.", "r²SCAN+SOC single point with band energies (60 atoms, 20 k-points, with a search for the band edges over many further k-points): 23 s on 16 vCPUs (AMD EPYC).", "Together these used 35 vCPU-minutes."]}}